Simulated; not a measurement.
{"formula": "RbBr", "space_group": "Fm-3m", "property": "an error bar on a formation energy", "method": {"name": "BEEF-vdW's ensemble, starting from the crystal as relaxed in r²SCAN+rVV10", "program": "VASP 6.6.1", "settings": {"compare": "elements"}, "run_in": "BEEF-vdW", "as_run": ["Energies in BEEF-vdW, by VASP. Each spread is one standard deviation over its ensemble of functionals, with the structures and densities held.", "The crystal was relaxed again in BEEF-vdW, and its volume grew by 11.1%."], "by_quantity": ["formation energy: BEEF-vdW, with its ensemble's spread"], "in_general": "The crystal, its elements and competing phases are relaxed in BEEF-vdW, a trained functional with an ensemble of variants (Wellendorff et al., 2012). Of our 124 nonmagnetic compounds, 65% had a measured enthalpy within one spread. BEEF-vdW's formation enthalpies were 0.18 eV per atom too shallow for insulators, 0.12 for carbides, nitrides and borides, and about right for intermetallics. The spread misses errors that all variants share, as in NiO. VASP gives the energies, their parts, forces and stresses, and ASE makes the ensemble's members from the parts. Our own scripts step the structures to their minima, take differences between phases, and work out the members' spread and shares."}, "notes": ["Energies in BEEF-vdW, by VASP. Each spread is one standard deviation over its ensemble of functionals, with the structures and densities held.", "It wasn't set against any competing phase."], "caution": "Some of these results are doubtful; see the notes after them.", "structure": {"cell": {"a": 6.847}, "sites": [["Rb", "4a", 0, 0, 0], ["Br", "4b", 0.5, 0.5, 0.5]], "relaxed_in": "r²SCAN+rVV10", "starting_structure": "a measured one from the Crystallography Open Database"}, "values": {"formation_energy_in_BEEF-vdW_in_eV_per_atom": "-1.851 (relaxed again to a volume 11% larger than its ground state's)", "spread_of_the_formation_energy_over_BEEF-vdW's_ensemble_in_eV_per_atom": "0.136 (relaxed again to a volume 11% larger than its ground state's)"}, "notes_on_the_results": {"notes": ["The crystal was relaxed again in BEEF-vdW, and its volume grew by 11.1%.", "Formation energy: −1.851 eV per atom, with a spread of 0.136, from bcc Rb (space group Im-3m) and solid Br₂ (space group Cmce).", "In BEEF-vdW the crystal relaxed again to a volume 11% larger than its ground state's. So a difference from a value for the ground state's structure may be partly the structure's."], "on_the_method": {"uncertainty_of_the_calculation": {"formation energy": "0.14 eV per atom"}}}, "run_times": {"this_calculation": ["VASP, BEEF-vdW single point (2 atoms, 4×4×4 k-mesh, light settings): 20 s on 16 vCPUs (AMD EPYC).", "The learned potential PET-OMat, finite-difference Hessian to precondition DFT's relaxation, 2 runs (2 atoms): 9 s each on 4 vCPUs (AMD EPYC).", "VASP, BEEF-vdW relaxation, 2 runs (2 atoms): 43 s (6×6×6 k-mesh, 3 steps) and 2.4 min (4×4×4 k-mesh, 5 steps) on 16 vCPUs.", "VASP, BEEF-vdW single point with its error ensemble, 3 runs: from 21 s (2 atoms, 6×6×6 k-mesh) to 30 s (4 atoms, 144 k-points) on 16 vCPUs (AMD EPYC), summing to 78 s.", "Together these used 77 vCPU-minutes."]}}